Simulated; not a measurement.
{"formula": "Bi3AlTe6", "space_group": "Cmc2_1", "property": "electric field gradients and quadrupole couplings", "method": {"name": "r²SCAN+rVV10", "program": "dft", "known_error": "These runs use's own PAW data, which differ from the ground state's."}, "notes": ["Spin–orbit coupling is left out, which can move the gradients at and beside Bi and Te. In our tests it moved some heavy elements' by next to nothing, and Bi's in Bi₂Se₃ by over half.", "The remaining notes are on the crystal's structure and ground state.", "The ground state's band edges weren't searched for again with spin–orbit coupling, so its gap with that may be too wide. The ground state's two gaps alone don't show whether spin–orbit coupling has inverted the bands.", "Without spin–orbit coupling, the gap in r²SCAN+rVV10 of a compound of Pb, Bi or Po can be far wider than the real one, as it is in PbTe and Bi₂Te₃.", "With spin–orbit coupling a gap in r²SCAN+rVV10 is usually too narrow, unless the bands are inverted, so it needn't be nearer the real one than the gap without."], "caution": "Some of these results are doubtful; see the notes after them.", "values": {"sites": {"Bi1": {"Vzz_1e21_V_per_m2": -1.52, "asymmetry": 0.79, "Vzz_axis": "at 50° to its shortest bond (to Te)", "isotope": "209Bi", "quadrupole_coupling_size_MHz": 15.5, "highest_NQR_line_MHz": 2.46}, "Bi2": {"Vzz_1e21_V_per_m2": 10.0, "asymmetry": 0.75, "Vzz_axis": "at 90° to its shortest bond (to Te)", "isotope": "209Bi", "quadrupole_coupling_size_MHz": 102, "highest_NQR_line_MHz": 16.2}, "Al": {"Vzz_1e21_V_per_m2": -1.23, "asymmetry": 0.09, "isotope": "27Al", "quadrupole_coupling_size_MHz": 4.37, "highest_NQR_line_MHz": 1.31}, "Te1": {"Vzz_1e21_V_per_m2": 14.7, "asymmetry": 0.38}, "Te2": {"Vzz_1e21_V_per_m2": 5.11, "asymmetry": 0.07}, "Te3": {"Vzz_1e21_V_per_m2": 11.1, "asymmetry": 0.54}, "Te4": {"Vzz_1e21_V_per_m2": 13.9, "asymmetry": 0.54}}}, "structure": {"cell": {"a": 12.323, "b": 15.291, "c": 7.271}, "sites": [["Bi", "4a", 0, 0.088, 0], ["Bi", "8b", 0.1811, 0.3942, 0.1248], ["Al", "4a", 0, 0.3026, 0.674], ["Te", "4a", 0, 0.2766, 0.3225], ["Te", "4a", 0, 0.4574, 0.8322], ["Te", "8b", 0.1676, 0.0386, 0.3112], ["Te", "8b", 0.1655, 0.2299, 0.8469]], "relaxed_in": "r²SCAN+rVV10", "starting_structure": "a guess, made by putting other elements into a known structure and scaling its cell"}, "ground_state": {"method": "r²SCAN+rVV10", "program": "dft", "energy_above_hull_meV_per_atom": 106, "magnetic_order": "none"}, "notes_on_the_results": {"notes": ["The gradients are for atoms at rest. Vzz is the tensor's principal value of largest size. A coupling is the size of eQVzz/h, for the isotope's tabulated quadrupole moment Q (Stone, IAEA, INDC(NDS)-0833, 2021, and for Bi arXiv:2503.19488). A site's number counts its element's sites in the structure's order.", "At Bi1, a coarser mesh of k-points changes the gradient by 5%.", "By Löwdin's projections in the DFT code, Bi1's p orbital along the axis of Vzz holds 0.86 electrons, and the two across it 0.84 each on average; Bi2's p orbital along the axis of Vzz holds 0.83 electrons, and the two across it 0.85 each on average. These counts move charge from anions to cations, so they compare only between sites with like neighbours, and to about 0.03 electron. In our tests an imbalance of under 0.2 electron followed the gradient poorly.", "The remaining notes are on the crystal's structure and ground state.", "The crystal's relaxation moved far from the starting structure."]}, "run_times": {"this_property": ["r²SCAN+rVV10 single point with electric field gradients (20 atoms, 288 k-points): 62 s on 16 vCPUs (Intel Xeon).", "r²SCAN+rVV10 single point with electric field gradients on a coarser k-mesh as a check (20 atoms, 128 k-points): 2.2 min on 4 vCPUs (Intel Xeon).", "r²SCAN+rVV10 single point (20 atoms, 54 k-points): 41 s on 16 vCPUs (AMD EPYC).", "Together these used 36 vCPU-minutes."]}}